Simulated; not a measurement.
{"formula": "Sc1.875Al0.125Te3", "space_group": "Fddd", "property": "random alloy", "of": {"alloy": "(Sc1-xAlx)2Te3", "x": 0.062}, "method": {"name": "r²SCAN+rVV10 on a special quasirandom cell of 80 atoms, at 0 K and without the entropy of mixing; the gap is HSE06's without spin–orbit coupling, self-consistent on one k-point, plus what a dense mesh adds in the end members, and with degenerate band edges averaged", "program": "The DFT code, and icet 4.0 for the arrangement", "known_error": "In our tests on 27 semiconductors to which it gave under 1 eV, HSE06 missed the measured gap by 0.2 eV on average."}, "notes": ["A point with no name holds a band edge of an end member, and in the alloy may lie on a valley's slope.", "In our tests two codes' mixing energies differed by up to 1.3 meV per atom, which here would be 0.06 eV in the interaction parameter.", "The cell holds only 2 Al atoms, so it is a rough stand-in for a random alloy, above all for the bowing.", "The distances are means over each shared site's 6 nearest atoms.", "Al could take 2 kinds of site, and which it prefers wasn't sought.", "The formation energy is relative to hcp Sc (ferromagnetic in r²SCAN+rVV10, unlike the real metal; the moments lower that metal by about 40 meV per Sc atom), fcc Al and trigonal Te.", "Coordinates of k are in the reciprocal axes of the conventional cell."], "caution": "Some of these results are doubtful; see the notes after them.", "values": {"band_gap_eV": 0.68, "band_gap_with_spin_orbit_eV": 0.38, "gap_type": null, "valence_top_at": "Γ", "conduction_bottom_at": "Γ", "gaps_to_the_conduction_edge_at_other_points_eV": {"zone-boundary point k = (0, 1, 0)": 0.69, "near k = (0.79, 0, 0)": 0.92}, "bowing_at_this_x_eV": -1.12, "end_members_gaps_in_this_structure_eV": {"Sc2Te3": 0.6, "Al2Te3": 0.39}, "mixing_energy_meV_per_atom": 7.4, "interaction_parameter_eV_per_shared_site": 0.317, "formation_energy_eV_per_atom": -1.37, "density_g_per_cm3": 5.28, "volume_Å3_per_atom": 29.61, "volume_above_vegards_law_percent": 0.2, "mean_nearest_neighbour_distances_Å": {"Sc–Te": 2.92, "Al–Te": 2.84}}, "structure": {"origin_choice": 2, "cell": {"a": 8.24, "b": 11.651, "c": 24.675}, "sites": [[{"Sc": 0.938, "Al": 0.062}, "16g", 0.125, 0.125, 0.0436], [{"Sc": 0.938, "Al": 0.062}, "16g", 0.125, 0.125, 0.3744], ["Te", "16e", 0.3785, 0.125, 0.125], ["Te", "32h", 0.1246, 0.376, 0.5421]], "relaxed_in": "r²SCAN+rVV10", "starting_structure": "one between the relaxed Sc2Te3 and Al2Te3, both begun in the structure of Sc2Te3, which is a measured one from the Crystallography Open Database"}, "ground_state": {"method": "r²SCAN+rVV10", "program": "dft", "energy_above_hull_meV_per_atom": 14}, "notes_on_the_results": {"notes": ["The direct and indirect gaps are too close to tell which is the smaller.", "The gap with spin–orbit coupling is HSE06's, less the 0.30 eV that the coupling takes from r²SCAN+rVV10's gap in this cell.", "The bowing is of the gap at Γ, which is 0.60 eV in Sc2Te3 and 0.82 in Al2Te3.", "By a learned potential, Al2Te3 would distort in this structure and gain 10 meV per atom. Its energy and volume leave that out, while the alloy's cell was free to distort, so the mixing energy may be too low, and the departure from Vegard's law may be the distortion's.", "Among measured and predicted phases the hull is of Sc2Te3 (Fddd) and Al2Te3 (P2_1/c), and lies 7 meV per atom below the end members in this structure, from which the mixing energy is taken.", "The structure is the supercell's average, in Sc2Te3's symmetry, and the atoms lie up to 0.24 Å from its sites. A learned potential took the relaxation's first steps, and DFT finished it."]}, "run_times": {"this_property": ["r²SCAN+rVV10 single point, 4 runs (20 atoms): from 9 s (25 k-points, spin-polarised, light settings) to 15 s (96 k-points) on 16 vCPUs (AMD EPYC), summing to 48 s.", "r²SCAN+rVV10 single point, 2 runs (20 atoms, 25 k-points): 12 s (light settings) and 15 s on 4 vCPUs (AMD EPYC).", "r²SCAN+rVV10 relaxation (20 atoms, 32 k-points, 5 steps): 15 s on 16 vCPUs (AMD EPYC).", "r²SCAN+rVV10 single point with band energies, 2 runs (20 atoms, 48 k-points): 13 s (bands at 18 k-points) and 22 s (bands at 63 k-points) on 16 vCPUs.", "r²SCAN+rVV10+SOC single point with band energies (20 atoms, 25 k-points, bands at 9 k-points): 26 s on 16 vCPUs (AMD EPYC).", "r²SCAN+rVV10+SOC single point with density of states (20 atoms, 32 k-points, 256-point k-mesh for the density of states): 72 s on 16 vCPUs (AMD EPYC).", "The learned potential PET-MAD, first guess at the structure, which DFT may not use (20 atoms): 11 s on 4 vCPUs (AMD EPYC).", "r²SCAN+rVV10 single point, 2 runs (20 atoms, spin-polarised): 5 s (24 k-points, light settings) and 22 s (25 k-points) on 16 vCPUs.", "r²SCAN+rVV10 single point, 4 runs (20 atoms): from 16 s (24 k-points, light settings) to 39 s (32 k-points, spin-polarised) on 4 vCPUs (Intel Xeon), summing to 2.1 min.", "r²SCAN+rVV10 relaxation, 5 runs: from 12 s (20 atoms, 96 k-points, 2 steps) to 2.4 min (80 atoms, 2×2×2 k-mesh, 6 steps) on 16 vCPUs (Intel Xeon), summing to 3.6 min.", "r²SCAN+rVV10 single point with band energies, 4 runs: from 5 s (20 atoms, 48 k-points, bands at 10 k-points) to 24 s (20 atoms, 48 k-points, bands at 60 k-points) on 16 vCPUs, summing to 62 s.", "r²SCAN+rVV10 single point with band energies, 2 runs (20 atoms, 4 k-points, bands at 4 k-points): 16 to 21 s each on 4 vCPUs (Intel Xeon).", "The learned potential PET-MAD, relaxations of the shaken end members, with the choice of their supercell (80 atoms): 2.3 min on 4 vCPUs (AMD EPYC).", "HSE06 single point with band energies, 2 runs (20 atoms, 32 k-points, bands at 4 k-points): 42 to 64 s each on 32 vCPUs (Intel Xeon).", "HSE06 single point with band energies, 2 runs (20 atoms, 4 k-points, bands at 4 k-points): 39 to 76 s each on 16 vCPUs.", "icet and the learned potential PET-MAD, search for a special quasirandom structure, and its relaxation to start DFT from (80 atoms): 47 s on 4 vCPUs (AMD EPYC).", "r²SCAN+rVV10+SOC single point with band energies, 3 runs: from 13 s (20 atoms, 4 k-points, bands at 4 k-points) to 47 s (80 atoms, 1 k-point, bands at 1 k-point) on 16 vCPUs, summing to 83 s.", "HSE06 single point with unfolded bands (80 atoms, 1 k-point, bands at 3 k-points): 44 min on 32 vCPUs (Intel Xeon).", "Together these used 28 vCPU-hours.", "Of these, the runs added for a random alloy's supercell (methods run: r²SCAN+rVV10, a learned potential, HSE06, r²SCAN+rVV10+SOC) used 28 vCPU-hours.", "A calculation may also rest on runs that weren't added for it.", "Its runs, timed or not, include those on its pure end members."]}}